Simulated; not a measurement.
{"formula": "Li3PaTi4O12", "space_group": "Im-3", "property": "band gap", "method": {"name": "HSE06, without phonons or spin–orbit coupling, but for the values that name the coupling", "program": "dft", "known_error": "In our three tests on gaps that end in an empty f level, HSE06 without spin–orbit coupling lay 0 to 1.1 eV above the measured optical gap."}, "notes": ["The change that spin–orbit coupling makes to the gap is from HSE06 made self-consistent with it.", "The remaining notes are on the crystal's structure and ground state.", "Few compounds of Pa have been made, so a missing competing phase is likelier than usual."], "values": {"band_gap_eV": 3.11, "gap_type": "direct", "valence_top_at": "H", "conduction_bottom_at": "H", "least_direct_gap_eV": 3.11, "band_gap_with_spin_orbit_eV": 3.08, "gap_type_with_spin_orbit": "indirect", "least_direct_gap_with_spin_orbit_eV": 3.11}, "structure": {"cell": {"a": 7.402}, "sites": [["Li", "6b", 0, 0.5, 0.5], ["Pa", "2a", 0, 0, 0], ["Ti", "8c", 0.25, 0.25, 0.25], ["O", "24g", 0, 0.1789, 0.2858]], "relaxed_in": "r²SCAN", "starting_structure": "a calculated one from the Alexandria database"}, "ground_state": {"method": "r²SCAN", "program": "dft", "energy_above_hull_meV_per_atom": 67, "band_gap_eV": 1.99, "band_gap_with_spin_orbit_eV": 1.97, "magnetic_order": "none"}, "run_times": {"this_property": ["HSE06 single point with band energies, 2 runs (20 atoms, bands at 1 k-point): 24 s (3×3×3 k-mesh) and 43 s (4×4×4 k-mesh) on 16 vCPUs (Intel Xeon).", "HSE06+SOC single point with band energies (20 atoms, 3×3×3 k-mesh, bands at 1 k-point): 2.9 min on 16 vCPUs (Intel Xeon).", "Together these used 64 vCPU-minutes."]}}